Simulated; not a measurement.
{"formula": "BaCuO2(O2)", "space_group": "P-1", "property": "orbital make-up of the electronic states", "method": {"name": "r²SCAN, with Löwdin's projections of the states", "program": "our DFT code", "known_error": "In our tests on 61 crystals, our DFT code and VASP agreed within 0.05 eV on a centre and 1 point on a share nine times in ten, but another choice of orbitals often changes a share by 10 to 60% of itself, and typically moves a centre by 0.1 eV, or by 0.3 for an early metal's d and 0.7 for a metal's p."}, "notes": ["Our DFT code projects the states on free atoms' orbitals, made orthogonal by Löwdin's method, and our own script averages over energy, so counts and shares are approximate.", "A shell's centre is the mean energy of the middle 80% of its filled states, over all its element's atoms, and its marks are the means around their 10% and 90% points. Its count includes its share of the bonds, so a formally empty shell has one too.", "What a shell has below the lowest energy that is counted, as in the 2s bands of N, O and F, is left out, so its count can be short.", "Energies are from the valence-band top, and states are counted down to −12 eV, or −17 for Ba 5p. A shell may have gaps between its marks, so its centre is a mean and needn't be a level. Weight in a distant band can pull a mark far out, and the centre too.", "The shares of the highest filled and the lowest empty state are means over any states that are degenerate with them. Those within 0.3 eV can differ, since a flatter band nearby can outweigh that state.", "The rest of the states lies in shells that aren't named, such as most elements' outer s, or in no orbital, as between the atoms. Most metals' empty p shells aren't projected on, so their neighbours' counts and shares take in part of that weight.", "The empty d shell of Ba is projected on for the shares, and not for the counts.", "The d shell of Ba is wide enough to take in part of the neighbours' states, so its weight in the filled states can be too high.", "These states are calculated without spin–orbit coupling, which would split Ba 5p.", "The remaining notes are on the crystal's structure and ground state.", "Where the moments lie on non-metals, the gap in r²SCAN can be far narrower than a hybrid functional's.", "r²SCAN can choose the wrong magnetic order, or give one to a crystal that really has none."], "values": {"filled_shells": {"Ba 5p": {"electrons_per_atom": 5.9, "centre_eV": -10.67, "lower_mark_eV": -10.9, "upper_mark_eV": -9.6}, "Cu 3d": {"electrons_per_atom": 9.0, "centre_eV": -3.1, "lower_mark_eV": -5.0, "upper_mark_eV": -1.0}, "O 2p": {"electrons_per_atom": 4.6, "centre_eV": -3.18, "lower_mark_eV": -7.4, "upper_mark_eV": -0.4}}, "shares_within_0.3_eV_of_the_valence_band_top_percent": {"O 2p": 73, "Cu 3d": 19, "Ba 5d": 4, "the rest": 4}, "shares_within_0.3_eV_of_the_conduction_band_bottom_percent": {"O 2p": 89, "Cu 3d": 6, "Ba 5d": 1, "the rest": 3}, "shares_of_the_highest_filled_state_percent": {"O 2p": 75, "Cu 3d": 18, "Ba 5d": 3, "the rest": 4}, "shares_of_the_lowest_empty_state_percent": {"O 2p": 90, "Cu 3d": 4, "Ba 5d": 2, "the rest": 4}}, "structure": {"cell": {"a": 4.626, "b": 5.967, "c": 6.835, "alpha": 72.58, "beta": 86.85, "gamma": 85.14}, "sites": [["Ba", "2i", 0.22, 0.0949, 0.2058], ["Cu", "2i", 0.1868, 0.3914, 0.6494], ["O", "2i", 0.0675, 0.6947, 0.5058], ["O", "2i", 0.2622, 0.0988, 0.8063], ["O", "2i", 0.3229, 0.6162, 0.1267], ["O", "2i", 0.4649, 0.518, 0.7711]], "relaxed_in": "r²SCAN", "starting_structure": "a calculated one from the Alexandria database"}, "ground_state": {"method": "r²SCAN", "program": "our DFT code", "energy_above_hull_meV_per_atom": 83, "magnetic_order": "antiferromagnetic"}, "notes_on_the_results": {"notes": ["The highest energy at which Ba 5p holds most of the states is −10.29 eV, and the next band begins 2.30 eV above that."]}, "run_times": {"this_property": ["Our DFT code, r²SCAN single point with density of states, 2 runs (12 atoms, 175 k-points, 1,080-point k-mesh for the density of states, spin-polarised): 2.3 to 2.4 min each on 16 vCPUs (AMD EPYC).", "Of these, the runs added for the analysis of the shells (methods run: r²SCAN) used 37 vCPU-minutes.", "Of these, the runs added for the analysis of the band edges (methods run: r²SCAN) used 38 vCPU-minutes.", "A calculation may also rest on runs that weren't added for it."]}}